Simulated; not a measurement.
{"formula": "CoNi6Pt", "space_group": "P-6m2", "property": "magnetic ground state among collinear orders", "method": {"name": "r²SCAN", "program": "dft", "known_error": "On metals of V to Ni other than oxides and halides in our tests, it told rightly whether a magnet has a net moment or is an antiferromagnet in 82 of 96, made strong magnets' net moments 14% too large on average, and gave moments to 13 of 22 that have no magnetic order. Its competing phases and elements may have used any of our builds. Put on one zero, their energies agreed within 0.13 meV per atom in nine of ten, but about one magnetic run in fifty ended in another state."}, "notes": ["The moments are spins alone, and a site's is that within a sphere whose radius is about 0.4 of its atom's shortest bond.", "A label such as Ni1 counts that element's sites, in the structure's order.", "The values with spin–orbit coupling rest on a further run, with no atom moved and the spins started along c. All the others leave it out.", "Moments that are too large can reverse the polarisation's sign, as they do in iron.", "r²SCAN puts the magnetic metals Cr, Fe and Co too low in energy beside many of their compounds, so one that has been made can seem unstable, most of all where that element is among its competing phases.", "In our tests r²SCAN made most magnetic metals' net moments too large, a few by over half. A weak moment can be several times too large, and even a large one may not be real."], "caution": "Some of these results are doubtful; see the notes after them.", "values": {"magnetic_order": "ferromagnetic", "kind_of_order_is_decided_in_this_method": true, "net_moment_μB_per_formula_unit": 6.8, "magnetisation_T": 0.88, "site_moments_μB": {"Co": 2.12, "Ni1": 0.83, "Ni2": 0.78, "Pt": 0.37}, "spin_polarisation_at_fermi_level_percent": -80, "with_spin_orbit": {"sizes_of_spin_moments_μB": {"Co": 2.13, "Ni": 0.83, "Pt": 0.39}, "net_spin_moment_μB_per_formula_unit": 6.99}, "without_it_on_the_same_k_points": {"sizes_of_spin_moments_μB": {"Co": 2.13, "Ni": 0.84, "Pt": 0.39}, "net_spin_moment_μB_per_formula_unit": 7.05}, "list_of_orders": [{"order": "parallel spins", "energy_meV_per_magnetic_atom": 0}, {"order": "spins opposed in 2/3 of the Ni1–Ni1 pairs at 2.45 Å, 1/3 of the Ni1–Ni2 pairs at 2.51 Å and 1/3 of the Co–Ni1 pairs at 2.52 Å (0.3 to 0.7 μB on Ni)", "energy_meV_per_magnetic_atom": 50}, {"order": "spins opposed in none of the Ni1–Ni1 pairs at 2.45 Å, half of the Ni1–Ni2 pairs at 2.51 Å and none of the Co–Ni1 pairs at 2.52 Å (0.5 to 0.7 μB on Ni)", "energy_meV_per_magnetic_atom": 61}]}, "structure": {"cell": {"a": 5.034, "c": 4.109}, "sites": [["Co", "1a", 0, 0, 0], ["Ni", "3j", 0.5042, 0.4958, 0], ["Ni", "3k", 0.8342, 0.1658, 0.5], ["Pt", "1d", "1/3", "2/3", 0.5]], "relaxed_in": "r²SCAN", "starting_structure": "a calculated one from the Alexandria database"}, "ground_state": {"method": "r²SCAN", "program": "dft", "energy_above_hull_meV_per_atom": 63}, "notes_on_the_results": {"notes": ["By their coarse meshes of k-points, the list's energies can be several meV off.", "The polarisation is averaged over about 0.1 eV, and is negative since it favours the minority spin.", "This is the lowest state found from 12 collinear starts. The list's distances and energies, per Co or Ni atom, are from rougher runs with fewer k-points, on the structure relaxed from parallel spins. With the two compared states relaxed and with the full k-points, the best other state lies 49 meV per Co or Ni atom higher. The list leaves out further states, from +82 up."]}}